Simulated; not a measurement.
{"what": "The passage of one Cl₂ molecule from the gas through monolayer h-BN with a 16-atom hole (four rings, fused as in pyrene) whose 10 rim atoms each carry one H.", "series": ["Gases through monolayer h-BN with a 16-atom hole (four rings, fused as in pyrene) whose 10 rim atoms each carry one H (the gas changes)", "Cl₂ through openings in monolayer h-BN (the opening changes)", "Cl₂ through sheets with a 16-atom hole (four rings, fused as in pyrene) whose 10 rim atoms each carry one H (the sheet changes)"], "method": "Plane-wave PAW DFT in VASP 6.6.1, with Gaussian smearing of 0.01 eV, and a correction of the energy for the cell's dipole. Structures, and every value that names no other method, are from r²SCAN+rVV10 on Γ alone, at its own lattice constant. Structures, paths and vibrations are on quicker settings (450 eV, coarser grids and softer datasets), and the values under energies are single points at 500 eV. At each minimum and top the next lower total moment was tried too. So was the next higher, if the free guest and the empty sheet have that much, if moments were opposed, or if the gap for turning a spin was under 1.2 eV. Where a low-lying state had two or more unpaired electrons on separate atoms, one start with those opposed was tried as well. The values of HSE06+D3(BJ), rev-vdW-DF2, RPBE+D3(0) are single points at those structures, from r²SCAN+rVV10's lowest spin state and any of another total within 0.4 eV, and not their own minima or saddles. D3 is added by the library dftd3, with no three-body term. The periodic cell is neutral, with one guest, and the sheet free-standing, with no substrate or field. Spin is collinear, with no spin–orbit coupling. Energies are static, with no zero-point or thermal terms, except where they say so.", "search": "The learned potential PET-MAD-S 1.6 proposed the structures. It relaxed the gas from 36 random places and turns within the sheet, each at a fixed height and within 4.2 Å of the defect's middle, and from ten above it. From 2 of the lowest of those in which the gas and the sheet stayed whole, it pulled the gas out to both sides, which gave 2 whole ways through. r²SCAN+rVV10 followed the lowest from end to end, by our own optimiser: each image was relaxed across the path, with a spring to its proposed place, and the saddles of any highest humps were then converged with no spring. A saddle's order was tested only in the gas's own vibrations. Minima were relaxed in r²SCAN+rVV10 with every atom free and the cell fixed. No way was tried on which the gas comes out in pieces or changes atoms with the sheet, and reactions weren't searched for, so a lower route or minimum may exist.", "lab_check": "This kind missed four of its five marks against measurements, in r²SCAN+rVV10, one of them only for want of two rates. The barriers out of bilayer silica's cage for Ar, Kr and Xe are 1% under, 11% over and 22% over those that we infer from release temperatures on Ru (Zhong et al., Adv. Funct. Mater. 29, 1806583), so their rise from Ar to Xe is 57% too steep. Ten wells on graphene are 19% deeper in all than values scaled from graphite's, and neon's twice as deep. Three wells' heights are within 4%. Of twelve measured limits on rates through perfect sheets, ten are met, and for two we have no rate. We found no measured barrier for a known vacancy, boundary or hole, so those are unchecked.", "known_errors": "The search can miss a lower path or minimum. Eight random cases were searched again, harder and from another seed: seven gave the same within 2 meV, and one a top 16% higher. In cells 1.8 times as large, three cases on graphene and h-BN had tops and wells within 7%. The other functionals are at the main one's lattice constant, so part of their spread is strain. In graphene and h-BN, RPBE gains about 0.8 eV for each Å by which the sheet's bonds lengthen in all, which can be most of a low barrier, and rev-vdW-DF2 a third of that. On the chalcogenides that turns the relaxations' noise into up to 0.01 eV, or all of helium's well. ", "definitions": "Energies count from the free, relaxed gas and the empty sheet, unless they say otherwise. The path runs from above the sheet to below it. A height is that of the gas's centre of mass over the sheet's middle plane, as that lies about the opening. A well is a minimum in which the gas is whole, and none of its atoms lies within 1.2 times their covalent radii's sum of one of the sheet's. A minimum that fails that test counts as bonded, but for a noble gas's. The energy that is simply called the well's is that of the lowest before the path's first hump, or where the faces are alike or, as here, a flat sheet buckles by under 0.3 Å, of any deeper one after its last, whose mirror image would come first. One within the opening is any between the first and last humps, and can lie outside the sheet. The contacts are the shortest, and the tightest for the atoms' covalent radii, and needn't be whole shells. An element's widening is the mean move, away from the gas and within the sheet's plane, of its atom that is nearest to the gas and any up to 0.3 Å further. A tilt is the angle of the molecule's axis from the upward normal.", "doubts": ["Some of these results are doubtful; see the notes after them."], "empty_sheet": {"cell": "B56N56H10", "lattice_constant_A": 2.498, "faces_are_alike": false, "widest_straight_channel_radius_to_the_nuclei_A": 2.97, "buckling_A": 0.24, "cell_moment_muB": 0, "gap_between_the_cells_levels_at_Γ_eV": {"r²SCAN+rVV10": 5.06, "HSE06+D3(BJ)": 5.79}, "about": "This is the lowest form that was found from starts near the plain cut. One whose atoms have hopped to other sites could be lower.", "largest_move_as_the_opening_relaxed_A": 0.46}, "free_gas": {"bonds_A": ["Cl–Cl 1.980"], "moment_muB": 0}, "outcome": "In r²SCAN+rVV10 the path's images show no hump of over 0.02 eV, so no saddle was climbed. The search met a minimum in which the gas has broken, 2.59 eV under the free gas in r²SCAN+rVV10, which includes any change in the sheet's own form. In it, HCl has no bond to the sheet. The barrier to that wasn't calculated.", "energies": {"well_over_the_free_gas_eV": {"r²SCAN+rVV10": -0.284, "HSE06+D3(BJ)": -0.272, "rev-vdW-DF2": -0.259, "RPBE+D3(0)": -0.292}, "bonded_minimum_over_the_free_gas_eV": {"r²SCAN+rVV10": -2.59, "HSE06+D3(BJ)": -2.49, "rev-vdW-DF2": -2.39, "RPBE+D3(0)": -2.5}}, "agreement": {"well_over_the_free_gas": "The 4 functionals span 0.033 eV (12% of r²SCAN+rVV10's value), and agree on the sign."}, "well": {"height_A": 0.0, "from_the_axis_A": 0.77, "tilt_degrees": 2, "own_bonds_A": ["Cl–Cl 1.982"], "closest_contacts_A": ["Cl to H 2.99", "Cl to H 3.00", "Cl to H 3.01", "Cl to H 3.06", "Cl to H 3.11", "Cl to H 3.13"], "bader_charge_e": 0.0, "largest_move_of_a_sheet_atom_A": 0.3, "cell_moment_muB": 0, "gap_between_the_cells_levels_at_Γ_eV": {"r²SCAN+rVV10": 1.56, "HSE06+D3(BJ)": 2.71}}, "bonded_minimum": {"height_A": 0.83, "from_the_axis_A": 2.32, "tilt_degrees": 51, "own_bonds_A": ["Cl–Cl 3.775"], "closest_contacts_A": ["Cl to B 1.80", "Cl to H 1.28"], "bader_charge_e": -1.03, "largest_move_of_a_sheet_atom_A": 3.6, "sheet_bonds_opened": ["B–H from 1.20 to 4.80 Å"], "cell_moment_muB": 0, "gap_between_the_cells_levels_at_Γ_eV": {"r²SCAN+rVV10": 4.97, "HSE06+D3(BJ)": 5.54}}, "path": {"about": "In r²SCAN+rVV10 on the quicker settings, with the smearing's entropy. Here energies count from the first image, in which the gas is already near the sheet, at about -0.09 eV from the free gas. The images include the saddles that were climbed. The others are only roughly relaxed, on springs, and can lie a few per cent over those. Of two humps that mirror each other only one was climbed.", "images_height_A": [3.68, 3.17, 2.65, 2.14, 1.65, 1.18, 0.69, 0.21, -0.28, -0.76, -1.24, -1.74, -2.22, -2.75, -3.27, -3.78], "images_eV": [0.0, -0.04, -0.09, -0.12, -0.14, -0.15, -0.15, -0.15, -0.15, -0.14, -0.14, -0.13, -0.11, -0.07, -0.03, 0.01], "images_tilt_degrees": [26, 26, 28, 26, 25, 21, 18, 17, 17, 17, 22, 24, 25, 26, 25, 25]}, "structures": {"about": "Cartesian positions in Å, from r²SCAN+rVV10, of the guest and then of 30 of the sheet's atoms about its way.", "cell": [[19.986, 0.0, 0.0], [-9.993, 17.309, 0.0], [0.0, 0.0, 14.0]], "empty": ["B -3.12 4.69 -0.12", "N -1.87 4.02 -0.13", "B 1.87 -3.99 0.07", "B -0.62 4.70 -0.08", "N 0.62 4.01 -0.06", "N 4.42 -2.55 0.09", "B 4.39 0.38 0.07", "B 3.15 2.53 0.04", "N 4.39 1.81 0.06", "B 1.87 4.68 -0.01", "N 3.13 3.95 0.02", "B -5.62 0.36 -0.08", "N -4.41 -0.39 -0.07", "B -3.12 -3.96 0.03", "N -1.86 -4.69 0.05", "B -4.38 -1.81 -0.02", "N -3.16 -2.55 0.01", "B -4.40 2.54 -0.15", "B -0.61 -3.99 0.06", "N 0.63 -4.70 0.06", "H -0.56 -2.80 0.08", "H -2.29 -2.05 0.00", "H -3.54 0.11 -0.08", "H -3.37 1.94 -0.19", "H -1.87 3.01 -0.14", "H 0.63 3.00 -0.07", "H 2.14 1.89 0.06", "H 3.33 -0.18 0.09", "H 3.55 -2.05 0.09", "H 1.82 -2.79 0.09"], "well": ["Cl -0.66 0.43 0.97", "Cl -0.66 0.37 -1.01", "B -3.12 4.69 -0.15", "N -1.87 4.02 -0.25", "B 1.87 -3.99 0.14", "B -0.62 4.70 -0.24", "N 0.62 4.02 -0.29", "N 4.42 -2.55 0.04", "B 4.39 0.38 -0.11", "B 3.15 2.53 -0.20", "N 4.39 1.81 -0.15", "B 1.87 4.69 -0.22", "N 3.13 3.95 -0.20", "B -5.62 0.36 0.09", "N -4.41 -0.39 0.16", "B -3.12 -3.96 0.16", "N -1.86 -4.69 0.15", "B -4.38 -1.81 0.16", "N -3.16 -2.55 0.19", "B -4.40 2.54 -0.04", "B -0.61 -3.99 0.17", "N 0.63 -4.71 0.15", "H -0.56 -2.80 0.20", "H -2.29 -2.04 0.22", "H -3.54 0.11 0.17", "H -3.36 1.94 -0.06", "H -1.87 3.01 -0.29", "H 0.62 3.01 -0.33", "H 2.14 1.89 -0.24", "H 3.33 -0.18 -0.14", "H 3.55 -2.05 0.04", "H 1.82 -2.79 0.17"], "bonded_minimum": ["Cl -0.74 0.43 -0.40", "Cl -3.28 1.90 1.98", "B -3.14 4.70 0.34", "N -1.90 4.03 0.20", "B 1.85 -3.98 -0.17", "B -0.66 4.71 0.06", "N 0.59 4.02 -0.05", "N 4.40 -2.54 -0.21", "B 4.37 0.39 -0.21", "B 3.12 2.54 -0.18", "N 4.37 1.82 -0.19", "B 1.84 4.69 -0.10", "N 3.10 3.97 -0.15", "B -5.65 0.37 0.34", "N -4.44 -0.37 0.21", "B -3.14 -3.94 -0.07", "N -1.88 -4.67 -0.11", "B -4.41 -1.79 0.08", "N -3.19 -2.52 -0.02", "B -4.53 2.61 0.89", "B -0.64 -3.97 -0.14", "N 0.60 -4.69 -0.15", "H -0.59 -2.78 -0.15", "H -2.32 -2.01 -0.04", "H -3.56 0.12 0.29", "H -0.37 0.22 0.81", "H -1.88 3.02 0.27", "H 0.58 3.01 -0.07", "H 2.12 1.90 -0.21", "H 3.31 -0.17 -0.25", "H 3.53 -2.04 -0.25", "H 1.80 -2.78 -0.20"]}, "notes_on_the_results": {"doubts": ["At the bonded minimum the guest has pulled one of the sheet's atoms from its place."]}, "run_times": ["r²SCAN+rVV10 relaxations of the perfect sheet's unit in VASP, at eight lattice constants (2 atoms): 412 s on 8 vCPUs (AMD EPYC).", "starting structures, relaxed by the learned potential PET-MAD-S 1.6, 2 runs (122 atoms): 122 to 554 s each on 4 vCPUs (AMD EPYC).", "r²SCAN+rVV10 relaxation in VASP, with any trials of other spin states, 10 runs (122 to 124 atoms): 744 to 15,064 s each on 16 vCPUs (AMD EPYC, Intel Xeon).", "r²SCAN+rVV10 relaxation in VASP, with any trials of other spin states (2 atoms): 203 s on 8 vCPUs (Intel Xeon).", "a search for resting places and paths, by the learned potential PET-MAD-S 1.6 (124 atoms): 609 s on 8 vCPUs (AMD EPYC).", "r²SCAN+rVV10 relaxation of one image across its path, in VASP, 16 runs (124 atoms): 1,037 to 8,905 s each on 16 vCPUs (AMD EPYC, Intel Xeon).", "single points in VASP, with any trials of other spin states, by r²SCAN+rVV10, rev-vdW-DF2, RPBE+D3(0), 3 runs (122 to 124 atoms): 1,673 to 2,297 s each on 16 vCPUs (AMD EPYC).", "single points in VASP, with any trials of other spin states, by r²SCAN+rVV10, HSE06+D3(BJ), 3 runs (122 to 124 atoms): 1,399 to 1,832 s each on 32 vCPUs (AMD EPYC, Intel Xeon).", "the guest's vibrations by finite differences, in r²SCAN+rVV10, in VASP (2 atoms): 453 s on 8 vCPUs (AMD EPYC).", "single points in VASP, with any trials of other spin states, by r²SCAN+rVV10, rev-vdW-DF2, RPBE+D3(0) (2 atoms): 239 s on 8 vCPUs (AMD EPYC).", "single points in VASP, with any trials of other spin states, by r²SCAN+rVV10, HSE06+D3(BJ) (2 atoms): 185 s on 8 vCPUs (AMD EPYC).", "single points in VASP, with any trials of other spin states, by r²SCAN+rVV10 (2 atoms): 56 s on 8 vCPUs (AMD EPYC)."]}